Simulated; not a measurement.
{"material": "A free film of monoclinic (P2₁/c) ZrO2 with (-101) faces, 8 layers of cations thick, at its crystal's own lattice, with 3 × (HCl taken up) on each face of the cell", "series": ["A free film of monoclinic (P2₁/c) ZrO2 with (-101) faces, 8 layers of cations thick, at its crystal's own lattice, with both faces ended alike. What changes is the ending.", "A free film of a compound in the phase monoclinic (P2₁/c) with (-101) faces, 8 layers of cations thick, at its crystal's own lattice, with 3 × (HCl taken up) on each face of the cell. What changes is the compound.", "A free film of ZrO2 with faces that come from the fluorite cube's {110}, 8 layers of cations thick, at its crystal's own lattice, with 3 × (HCl taken up) on each face of the cell. What changes is the phase and its face.", "A free film of monoclinic (P2₁/c) ZrO2 with (-101) faces, 8 layers of cations thick, at its crystal's own lattice, with n × (HCl taken up) on each face of the cell. What changes is the number n."], "method": "Plane-wave PAW DFT in VASP 6.6.1, with static nuclei and a 600 eV cutoff, on a neutral periodic film of Zr16O32Cl6H6 with 14 Å of vacuum and a dipole correction. It was cut from the crystal's r²SCAN+rVV10 structure (indexed on a cell of 5.130, 5.234 and 5.291 Å at 90.0°, 99.1° and 90.0°), with a face of 5.234 × 6.760 Å at 90.0°. Energies are on a 2×1 k-mesh that is shifted off Γ. Levels are on a 2×2 one with Γ, which can miss a band's edge, and so are HSE06's energies, as differences from r²SCAN+rVV10's. One-shot HSE06 is HSE06's energy and levels on r²SCAN+rVV10's orbitals, without self-consistency. There is no vibrational energy, substrate or electrode. The learned potential PET-MAD, with an electrostatic term of ours, relaxed 644 arrangements of a face on 1 cut of the crystal, with the inside held, and then 48 whole films. It also relaxed 6 starts made from the forms that like films take at another thickness or strain, in a smaller cell or in a like compound. With steps from PET-MAD, r²SCAN+rVV10 relaxed 6 structures, and this is the lowest that keeps the phase. The others ended +0.10, +0.14, +0.28, +0.42 and +0.43 eV from it. No larger cell was searched, and no other phase unless this film or a like one fell into it. Every atom was free, with no symmetry. The other functionals' values are single points on that structure and on its crystal's. By our own marks, a film keeps its phase if at most a twentieth of its middle layers' bonds break, as few are new, and as vectors they lie within 0.42 Å of the crystal's on average. A bond that moves by over 1.2 Å counts as broken.", "known_errors": ["We have no measured energy for this sort of ending.", "The crystals' ionisation energies in HSE06, one-shot or self-consistent, against 9 from photoemission on oxides and GaN: 7% off on average (our mark is 10%), and 3 are too large in size; the changes between them are 71% off (mark 50%), and 24 of 27 go the right way. This missed our marks.", "A search with twice the effort, from another seed, found a lower form, by over 0.02 J/m², in 3 of 34 films with an ending or moved ions that keep their phase. The largest gain was 0.09 J/m², or 8% of their mean surface energy.", "The records give the forms so found, but a film with no such start may have missed as much.", "With hydrogen on the faces, the levels depend on which of several nearly tied arrangements is lowest. In 33 of our first 94 watered films with several forms, those within 0.1 eV of each other differed by over 0.5 eV in the vacuum's step, and by up to 1.9 eV, or 30% of an ionisation energy.", "In PBEsol, Quantum ESPRESSO's energies for each area differ from VASP's by 1.1% on average, in 82 of our bare films.", "On average over the 319 of our bare ZrO2 films that had both, one-shot HSE06 differs from self-consistent HSE06 by 0.2% in the energy for each area, +0.05 eV (+0.6%) in the ionisation energy and +0.12 eV (+2.4%) in the gap."], "thickness_at_the_crystal's_density_nm": 1.59, "r²SCAN+rVV10_phase": "Of the 78 bonds that its middle has as cut, it has broken 0, and it has made 0 new. As vectors they lie 0.15 Å from the crystal's. The coordination there is 6.6. So it keeps its phase.", "energies": {"about": "The film's energy over that of its crystal and the gases, for the area of its two faces, so it's their mean. The cell takes up 6 HCl, as free molecules at 0 K.", "surface_energy_J_per_m2": {"r²SCAN+rVV10": -0.339, "r²SCAN": -0.304, "PBEsol": -0.368, "LDA": -0.651, "one-shot HSE06": -0.218}, "the_compound's_usual_phase": "monoclinic (P2₁/c)", "the_film's_energy_over_that_phase's_crystal_and_the_gases_meV_per_cation": {"r²SCAN+rVV10": -93.5, "r²SCAN": -83.9, "PBEsol": -101.6, "LDA": -179.6, "one-shot HSE06": -60.1}, "coverage": "8.48 × (HCl taken up) per nm²", "energy_of_the_change_from_the_bare_film_eV": {"for": "each (HCl taken up)", "r²SCAN+rVV10": -1.467, "r²SCAN": -1.302, "PBEsol": -1.258, "LDA": -1.596, "one-shot HSE06": -1.167, "methods_agree_on_the_sign": "yes"}}, "r²SCAN+rVV10_stress": {"about": "The film's stress beyond its crystal's, as the mean of its two faces. It's positive where a face would shrink, and x is along the cell's first axis.", "surface_stress_N_per_m": {"xx": 0.59, "yy": -3.27, "xy": 0.02}}, "levels_eV": {"the_top's_vacuum_over_the_bottom's": {"r²SCAN+rVV10": 0.01, "r²SCAN": 0.01, "PBEsol": 0.01, "LDA": 0.01}, "about_the_edges": "Against the vacuum beside each face. The film's own edges are its last filled and first empty levels, wherever in the film they lie. The crystal's edges are those of the bulk, placed by the mean potential at the middle layers' cations, so they leave out surface states and confinement.", "the_film's_own_edges": {"r²SCAN+rVV10": {"top": {"ionisation_energy": 7.94, "electron_affinity": 4.31}, "bottom": {"ionisation_energy": 7.94, "electron_affinity": 4.3}, "gap": 3.63}, "one-shot HSE06": {"top": {"ionisation_energy": 8.59, "electron_affinity": 3.85}, "bottom": {"ionisation_energy": 8.59, "electron_affinity": 3.85}, "gap": 4.74}}, "the_crystal's_edges": {"r²SCAN+rVV10": {"top": {"ionisation_energy": 8.49, "electron_affinity": 4.35}, "bottom": {"ionisation_energy": 8.49, "electron_affinity": 4.34}, "gap": 4.14}, "one-shot HSE06": {"top": {"ionisation_energy": 9.23, "electron_affinity": 3.91}, "bottom": {"ionisation_energy": 9.22, "electron_affinity": 3.91}, "gap": 5.31}}, "change_in_the_crystal's_ionisation_energy_from_the_bare_film_as_the_faces'_mean": {"r²SCAN+rVV10": 1.82, "one-shot HSE06": 1.81, "methods_agree_on_the_sign": "yes"}}, "r²SCAN+rVV10_structure": {"about": "Coordinations are Hoppe's effective ones, with their weighted bond lengths. An anion's charge is Bader's, with its hydrogens'. A face's anions are those down to 1.2 Å under its outer layer of cations.", "space_group_within_0.05_A": "P2_1", "its_cut_leaves_two_like_faces": true, "the_crystal": {"coordination": 6.7, "bond_A": 2.143, "bader_charge_e": 2.67, "anions": ["4 O on 3 cations at 2.10 Å, -1.31 e", "4 O on 4 cations at 2.21 Å, -1.36 e"]}, "layers_of_cations_from_the_top": {"coordination": [6.5, 6.5, 6.6, 6.6, 6.6, 6.6, 6.5, 6.5], "bond_A": [2.248, 2.136, 2.138, 2.141, 2.14, 2.138, 2.136, 2.248], "bader_charge_e": [2.61, 2.67, 2.67, 2.67, 2.67, 2.67, 2.67, 2.61]}, "spacings_between_them_A": [2.059, 2.01, 1.991, 2.012, 1.991, 2.01, 2.059], "their_changes_from_the_crystal's_percent": [3.9, 1.4, 0.5, 1.5, 0.5, 1.4, 3.9], "each_face's_anions_and_any_foreign_ones_inside": {"top": ["2 Cl on 1 cation at 2.52 Å, -0.65 e", "1 Cl on 2 cations at 2.58 Å, -0.67 e", "2 O on 3 cations at 2.08 Å, -1.29 e", "1 OH on 3 cations at 2.30 Å, -0.71 e", "1 OH2 on 1 cation at 2.22 Å, -0.01 e"], "bottom": ["2 Cl on 1 cation at 2.52 Å, -0.65 e", "1 Cl on 2 cations at 2.58 Å, -0.67 e", "2 O on 3 cations at 2.08 Å, -1.29 e", "1 OH on 3 cations at 2.30 Å, -0.71 e", "1 OH2 on 1 cation at 2.22 Å, -0.01 e"]}, "cell_A": [[5.234, 0.0, 0.0], [0.0, 6.76, 0.0], [0.0, 0.0, 32.7]], "fractional_positions": {"H": "0.1783 0.8749 0.7857; 0.3434 0.0725 0.7839; 0.3919 0.3025 0.7380; 0.8924 0.2157 0.2620; 0.8431 0.4461 0.2162; 0.6774 0.6434 0.2143", "Cl": "0.6688 0.2158 0.7850; 0.1851 0.5733 0.7809; 0.6933 0.7801 0.7448; 0.1929 0.7381 0.2555; 0.6841 0.9449 0.2191; 0.1687 0.3023 0.2152", "O": "0.1729 0.0155 0.7779; 0.2785 0.3060 0.7139; 0.8035 0.3744 0.7072; 0.1681 0.8859 0.6942; 0.6866 0.0570 0.6770; 0.7469 0.6456 0.6543; 0.2580 0.5678 0.6527; 0.3066 0.1471 0.6306; 0.8133 0.3216 0.6140; 0.7565 0.9053 0.5945; 0.2488 0.8292 0.5901; 0.1951 0.4117 0.5686; 0.6915 0.5844 0.5545; 0.7486 0.1648 0.5330; 0.2587 0.0915 0.5282; 0.3177 0.6734 0.5065; 0.8177 0.8448 0.4936; 0.7587 0.4267 0.4719; 0.2487 0.3533 0.4671; 0.1915 0.9337 0.4456; 0.6953 0.1064 0.4315; 0.7489 0.6889 0.4100; 0.2566 0.6129 0.4057; 0.3133 0.1966 0.3862; 0.8066 0.3712 0.3695; 0.7583 0.9503 0.3474; 0.2473 0.8725 0.3458; 0.1871 0.4611 0.3232; 0.6689 0.6322 0.3059; 0.3043 0.1439 0.2930; 0.7791 0.2119 0.2862; 0.6724 0.5028 0.2222", "Zr": "0.9393 0.1009 0.7241; 0.0541 0.5968 0.7082; 0.5530 0.3467 0.6588; 0.4519 0.8634 0.6476; 0.9576 0.6114 0.5995; 0.0467 0.1233 0.5839; 0.5474 0.8708 0.5386; 0.4599 0.3865 0.5231; 0.9600 0.1314 0.4770; 0.0474 0.6475 0.4616; 0.5468 0.3949 0.4162; 0.4578 0.9067 0.4006; 0.9522 0.6547 0.3525; 0.0533 0.1716 0.3413; 0.5545 0.9212 0.2919; 0.4396 0.4173 0.2760"}}, "run_times": ["a crystal's r²SCAN+rVV10 relaxation in VASP, with steps from PET-MAD, 10 runs (12 to 24 atoms): 274 to 1,537 s each on 16 vCPUs (AMD EPYC, Intel Xeon).", "a search of the faces with the learned potential PET-MAD, 5 runs (48 to 60 atoms): 136 to 466 s each on 16 vCPUs (AMD EPYC, Intel Xeon).", "a film's r²SCAN+rVV10 relaxation in VASP, with steps from PET-MAD, 7 runs (48 to 60 atoms): 491 to 1,374 s each on 16 vCPUs (AMD EPYC, Intel Xeon).", "relaxations with the learned potential PET-MAD, 4 runs (48 to 60 atoms): 31 to 42 s each on 8 vCPUs (AMD EPYC, Intel Xeon).", "a film's single points in VASP, in r²SCAN+rVV10, r²SCAN, PBEsol and the LDA, with Bader's charges by critic2, 2 runs (48 to 60 atoms): 662 to 1,287 s each on 16 vCPUs (AMD EPYC).", "a film's one-shot HSE06 single point in VASP, after one in r²SCAN+rVV10, 2 runs (48 to 60 atoms): 820 to 1,416 s each on 16 vCPUs (AMD EPYC, Intel Xeon).", "a crystal's single points in VASP, in r²SCAN+rVV10, r²SCAN, PBEsol and the LDA, with Bader's charges by critic2 (12 atoms): 153 s on 8 vCPUs (AMD EPYC).", "a crystal's one-shot HSE06 single point in VASP, after one in r²SCAN+rVV10, 2 runs (12 atoms): 177 to 197 s each on 8 vCPUs (AMD EPYC).", "a crystal's single points in VASP, in r²SCAN+rVV10, r²SCAN, PBEsol and the LDA, with Bader's charges by critic2 (12 atoms): 179 s on 16 vCPUs (AMD EPYC).", "a film's HSE06 single point in VASP, after one in r²SCAN+rVV10 (48 atoms): 4,230 s on 32 vCPUs (Intel Xeon).", "a crystal's HSE06 single point in VASP, after one in r²SCAN+rVV10 (12 atoms): 1,122 s on 16 vCPUs (AMD EPYC).", "a crystal's r²SCAN+rVV10 relaxation in VASP, with steps from PET-MAD, 2 runs (12 atoms): 330 to 446 s each on 8 vCPUs (Intel Xeon).", "a molecule's r²SCAN+rVV10 relaxation in VASP, and its single points in the other functionals (2 atoms): 239 s on 16 vCPUs (AMD EPYC)."]}